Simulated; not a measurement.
{"formula": "ZnIn2Te2S2", "space_group": "P1", "property": "second-order optical susceptibility", "method": {"name": "r²SCAN perturbation theory to third order, for the electrons at low frequency with the ions held, on the structure from r²SCAN+rVV10", "program": "The DFT code, with our own scripts for the figures over directions", "known_error": "In our tests on CdTe, ZnGeP₂, GaAs and ZnO, whose gaps in r²SCAN are under 1.5 eV, the largest entries were 1.2, 1.2, 1.35 and 3.2 times those measured with infrared light (ZnO's by Zu et al., arXiv:2304.14532), and a smaller entry was far rougher."}, "notes": ["The response has local fields but no excitons, and keeps r²SCAN's own gap, which is about 1.4 eV on its k-mesh, though a mesh can miss the band edges.", "d is half of χ⁽²⁾, in Voigt's notation with x along a, y along b and z normal to both. Symmetry, and Kleinman's at low frequency, gives the entries that aren't listed, and all change sign in the inverted crystal.", "A powder's d is Kurtz and Perry's root mean square over orientations, which ignores phase matching. The largest d is a size, without its sign.", "The values leave out spin–orbit coupling.", "The remaining notes are on the crystal's structure and ground state.", "The gap in r²SCAN+rVV10 is typically 20 to 30% too narrow, by our tests."], "values": {"powder_d_pm_per_V": 44.2, "largest_d_with_pump_and_harmonic_polarised_alike_pm_per_V": 75.3, "light_polarised_for_that_d": "at θ = 50° from z and φ = 128° from x", "d_pm_per_V": {"d14": 49.2, "d23": -15.7, "d33": -14.4, "d16": 8.09, "d12": 7.4, "d32": -6.59, "d11": -4.68, "d22": -4.08, "d31": -3.23, "d13": -2.05}, "refractive_indices_for_light_polarised": {"at θ = 84° from z and φ = −9° from x": 2.612, "at θ = 50° from z and φ = −105° from x": 2.682, "at θ = 41° from z and φ = 88° from x": 2.798}, "miller_ratio_pm_per_V": 0.178}, "structure": {"cell": {"a": 5.654, "b": 5.936, "c": 7.127, "alpha": 67.29, "beta": 66.62, "gamma": 89.88}, "sites": [["Zn", "1a", 0, 0, 0], ["In", "1a", 0.2737, 0.7733, 0.5093], ["In", "1a", 0.4928, 0.5381, 0.0169], ["Te", "1a", 0.063, 0.1518, 0.2833], ["Te", "1a", 0.8631, 0.3711, 0.7302], ["S", "1a", 0.3731, 0.9038, 0.7688], ["S", "1a", 0.6528, 0.6617, 0.2485]], "relaxed_in": "r²SCAN+rVV10", "starting_structure": "a calculated one from the Open Quantum Materials Database"}, "ground_state": {"method": "r²SCAN+rVV10", "program": "dft", "energy_above_hull_meV_per_atom": 46, "magnetic_order": "none"}, "notes_on_the_results": {"notes": ["Miller's ratio is the powder's d over the cube of the mean linear susceptibility. The run bounds its own numerical error at 0.01 pm/V in an entry of d."]}, "run_times": {"this_property": ["r²SCAN DFPT Raman tensors and χ⁽²⁾ with their ground state (7 atoms, 4×4×4 k-mesh, 720-point k-mesh for the density and further k-points of its own for the field's response): 26 min on 16 vCPUs (Intel Xeon)."]}}